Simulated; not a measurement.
{"formula": "Ag2BeSnS4", "space_group": "I-4", "property": "piezoelectric response", "method": {"name": "r²SCAN, from the Berry phases and stresses of strained cells, the Born charges and the vibrations at Γ, at 0 K", "program": "dft", "known_error": "In our tests of r²SCAN on three crystals like wurtzite, d₃₃ was 2 to 20% from the measured one, and a soft crystal's coefficients, or those whose electrons' and atoms' parts largely cancel, can be much further off."}, "notes": ["The coefficients are the independent ones of one domain, in Voigt's notation, with x along a and y in the plane of a and b. e is for a held strain, and d for a free crystal.", "The values leave out spin–orbit coupling.", "The remaining notes are on the crystal's structure and ground state.", "r²SCAN puts Cu's and Ag's filled d levels too high, so such a compound's gap is typically 0.6 to 1.1 eV too narrow, and can close."], "structure": {"cell": {"a": 5.734, "c": 10.321}, "sites": [["Ag", "2a", 0, 0, 0], ["Ag", "2c", 0, 0.5, 0.25], ["Be", "2b", 0, 0, 0.5], ["Sn", "2d", 0, 0.5, 0.75], ["S", "8g", 0.2079, 0.2273, 0.6133]], "relaxed_in": "r²SCAN", "starting_structure": "a calculated one from the Alexandria database"}, "values": {"largest_longitudinal_e_C_per_m2": 0.31, "largest_longitudinal_d_pC_per_N": 6.5, "largest_shear_d_pC_per_N": 15.1, "size_of_hydrostatic_d_pC_per_N": 0.0, "largest_longitudinal_g_mV_m_per_N": 73.9, "largest_thickness_coupling_k2_percent": 1.1, "largest_shear_thickness_coupling_k2_percent": 5.9, "largest_clamped_film_e31f_C_per_m2": 0.4, "largest_harvesting_figure_GPa": 1.9, "e_C_per_m2": {"e14": 0.35, "e15": -0.01, "e31": 0.06, "e36": 0.11}, "d_pC_per_N": {"d14": 15.1, "d15": -0.4, "d31": 2.2, "d36": 3.4}, "elastic_constants_GPa": {"C11": 88.0, "C12": 58.4, "C13": 57.3, "C33": 77.7, "C44": 23.0, "C66": 32.8, "C16": -0.4}}, "ground_state": {"method": "r²SCAN", "program": "dft", "energy_above_hull_meV_per_atom": 2, "magnetic_order": "none"}, "notes_on_the_results": {"notes": ["The longitudinal e is largest in size along (x, y, z) = (0.58, 0.58, 0.58), at +0.31 C/m². Of that, −0.62 comes from the electrons with the atoms held, and +0.93 from the atoms' shifts.", "A plate's most nearly longitudinal thickness vibration has a coupling k² of up to 1.1%, with the plate's normal along (x, y, z) = (0.59, 0.55, 0.60). Along it, the static permittivity with the cell held is 9.5, and the stiffness against stretching is 101 GPa. A shear thickness vibration's k² is up to 5.9%, with the normal along (x, y, z) = (0.71, 0.71, 0.00).", "In a film that its substrate holds in the plane, the transverse coefficient e₃₁,f, which is the charge on its faces for a stretch in the plane, is up to 0.40 C/m² in size, with the film's normal along (x, y, z) = (0.63, 0.49, 0.61). The harvesting figure e₃₁,f²/ε is up to 1.9 GPa, with the normal along (x, y, z) = (0.63, 0.49, 0.61), where the film's relative permittivity is 9.7.", "In size, the largest longitudinal d is 6.5 pC/N, along (x, y, z) = (0.61, 0.55, 0.58). The largest voltage coefficient g of a plate with electrodes on its faces, which is d over the free crystal's permittivity, both along its normal, is 73.9 mV m/N, along (x, y, z) = (0.61, 0.54, 0.58). The largest shear coefficient of any cut is 15.1 pC/N in size, with the field along a, and the shear in the plane normal to the field. The crystal isn't polar, so an equal pressure on all sides gives no polarisation."]}, "run_times": {"this_property": ["r²SCAN DFPT Γ-point phonons, permittivity and Born charges with their ground state (8 atoms, 128 k-points, 128-point k-mesh for the field's response in a reduced basis): 2.2 min on 16 vCPUs (AMD EPYC).", "r²SCAN single point with Berry-phase polarisation, 5 runs (8 atoms, 6×6×6 k-mesh): 21 to 63 s each on 4 vCPUs, summing to 3.1 min.", "Together these used 48 vCPU-minutes."]}}